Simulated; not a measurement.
{"fragment": "TiCl4", "formula": "TiCl4", "covered_by": "Cl*, 8 in the cell, or 5.9 a nm²", "face": "C54-TiSi₂(111)", "about": "Part of a network of reactions for the thermal atomic layer deposition of TiSi2 on itself. The slab was cut from the crystal at rev-vdW-DF2's lattice (a = 4.805, b = 8.267, c = 8.541 Å), and is 6.9 Å thick, with its lowest 42% of atoms held and Si outermost. In rev-vdW-DF2 it had the lowest surface energy of 26 endings of 9 low-index faces that aren't polar, each in its smallest cell, at chemical potentials midway between those of the film's equilibria with its two neighbouring solids. In rev-vdW-DF2's tests of this slab with Cl, CO and an adatom, a finer k-mesh than the energies' moved an energy of adsorption by up to 0.01 eV (1.1%), a wider cell (where the site was the same) by 0.006 eV (0.5%), and more held layers by 0.04 eV (3.5%), where the percentages are of those energies' mean size. The film is taken to be this form of the crystal, though it may grow in another, or be amorphous.", "method": "Plane-wave PAW DFT in our DFT code. rev-vdW-DF2 made the structures and vibrations, from starts that learned potentials proposed, and r²SCAN+rVV10, optB88-vdW and RPBE are single points on those structures. optB88-vdW is close kin to rev-vdW-DF2, so their agreement shows little. RPBE has no dispersion, so it binds large fragments too weakly, to the slab and to each other. A star marks what is adsorbed. Energies are electronic, with no zero-point energy unless they say so. PET-MAD ran with D3 dispersion. The slab is Ti24Si48, with its lowest 30 atoms held, in a cell of 1.36 nm² by 27.5 Å, with a dipole correction. Its k-mesh is 2×2 shifted for structures and 3×3 for energies, which are extrapolated from a Gaussian smearing of 0.2 eV. Each energy had a search for lower electronic states. rev-vdW-DF2's also tested for a magnet, and the other methods have spin only where it found one. In a bond or a structure the slab's atoms are marked (s) and the layer's (l), and z is from the slab's highest atom under the layer alone. Atoms count as bonded within 1.22 times the sum of their covalent radii plus 0.1 Å, and hollows of different stacking aren't told apart. Wavenumbers are with the slab held still, so by the reduced mass the stretch of a bond to one of its atoms is too low, by up to about half where that atom is much the lighter. The layer is held still too, so the stretch of a heavy atom's bond to one of its light atoms can be several times too low. The layer's copies are spectators, and whatever the equation names is added to them. Every structure has that same count, which stay whole on the slab but are arranged anew, and its energy is taken against the layer alone, as its own search arranged it, which needn't be the lowest way. What is added can squeeze the spectators into the rest of a small cell, which can cost more than on a wide face at this coverage. Only a metal atom that is added, bare or in a complex, may bond to spectators, and not if one of its ligands is their like. Any other bond to one counts as another species, and so as another step. Whether such a layer would form, or last at a process's temperature, isn't tested here.", "the_layer_alone_in_rev-vdW-DF2": {"copies_by_their_bonds": {"Cl to 1 Si and 1 Ti": 6, "Cl to 1 Si": 2}, "it_rebuilds_the_face": "It moves atoms of the slab by up to about 1.1 Å."}, "known_errors": ["Against 9 binding energies of H, O and small molecules on Ru, Rh and Ir, derived from measurements, the mean absolute error was 0.33 eV (29% of the mean size) in rev-vdW-DF2, 0.49 (43%) in r²SCAN+rVV10, 0.33 (29%) in optB88-vdW and 0.29 (25%) in RPBE. In rev-vdW-DF2, all of them were too strong. RPBE's error is mostly that of NH₃ and two alkanes, which it binds too weakly or not at all. In rev-vdW-DF2, 7 differences between them of over 0.2 eV (0.61 on average) were 25% off, and 100% had the right sign. So rev-vdW-DF2 missed our pass mark (0.2 eV and 25%, with differences under 50% off and 85% right in sign). Trends between faces are barely tested. No measured case had a halogen, a precursor or a large ligand, or was on Mo or a compound.", "In all 26 whole reactions that were checked against tabulated enthalpies (of metal halides, carbonyls and RuO₄), all four methods put the way from the gaseous precursor to the film too far uphill, by a mean 1.6 to 1.9 eV a molecule (47% to 57% of the mean size). Their spread doesn't show this error, and how it's shared among the steps is unknown.", "That check is of clean faces. Among spectators only two values were checked, water's binding among O on Ru and CO's barrier to burning among O on Rh (with 0.44 of a layer, against the measured 0.5), and the mean absolute error was 0.18 eV (20% of the mean size) in rev-vdW-DF2, 0.33 (37%) in r²SCAN+rVV10, 0.18 (21%) in optB88-vdW and 0.27 (30%) in RPBE. These are too few for a pass.", "A lower arrangement may exist. A fragment that is no step's reactant has seldom had such a start.", "Of 161 random states and tops on covered faces, a search twice as long from another seed found one lower by over 0.1 eV for 29 (18%), by 1.12 eV at most, and only a higher one for 25. It found one for 1 of the 2 that had none.", "In 14 random cases with no spin in the narrower cells, VASP's r²SCAN+rVV10 gave the saddles' heights over their two ends within 0.008 eV of this program's on average (1.0% of their mean size), and 0.04 eV at worst."], "search": "The learned potential PET-MAD relaxed 56 starts, and then 32 changes to the lowest. The starts brought the free molecule down onto the layer or into a hole in it, or took its poses from the clean face, so a lower form may lie behind a barrier. Some were set aside, as it bonded to a spectator (3 starts); one of the slab's atoms left its site (3 starts). Another learned potential relaxed the lowest again. DFT relaxed 6 of the proposed structures.", "reaction": "TiCl4(g) → TiCl4*", "its_energy_eV": {"covered": {"rev-vdW-DF2": -0.69, "r²SCAN+rVV10": -0.65, "optB88-vdW": -0.73, "RPBE": 1.49, "range": "2.22 eV, 249% of their mean size (0.08 eV without RPBE)", "signs": "differ, but only by RPBE's"}, "clean": {"rev-vdW-DF2": -0.77, "r²SCAN+rVV10": -0.77, "optB88-vdW": -0.79, "RPBE": 0.67}}, "rise_from_the_clean_face_eV": {"rev-vdW-DF2": 0.09, "r²SCAN+rVV10": 0.12, "optB88-vdW": 0.06, "RPBE": 0.82, "range": "0.76 eV, 279% of their mean size (0.06 eV without RPBE)", "signs": "agree"}, "entrance": "PET-MAD pressed the molecule through the layer onto the slab and lifted it off in several ways, and DFT relaxed only the highest point of the lowest one or two, with the height of its centre held and springs that keep its bonds from stretching far, which can raise it. A point whose layer then moved by over 0.8 Å is passed over, so the easiest way in may be lower. It lay 4.2 Å from the slab, and at -0.06 eV against the free molecule in rev-vdW-DF2. So no clear barrier over the gas was seen, but the potential may hide one further in.", "in_rev-vdW-DF2": {"bonded": "Ti to 3 Si; Cl to 1 Si (×2); Cl to 1 Ti", "bonded_on_the_clean_face": "Ti to 2 Si and 1 Ti; Cl to 1 Ti (×2)", "bonds_to_the_slab_Å": {"Ti1–Si(s)": [2.47, 2.78, 3.08], "Cl3–Si(s)": [2.19], "Cl4–Ti(s)": [2.51], "Cl5–Si(s)": [2.32]}, "own_bonds_Å": {"Ti1–Cl2": 2.22, "Ti1–Cl3": 2.67, "Ti1–Cl4": 2.32, "Ti1–Cl5": 2.4}, "bader_charge_e": -0.81, "bader_charges_e": {"Ti1": 1.62, "Cl2": -0.52, "Cl3": -0.68, "Cl4": -0.59, "Cl5": -0.64}, "work_function_eV": {"the_layer_alone": 5.36, "with_it": 5.4}, "to_the_nearest_spectators_Å": ["Cl5–Cl(l) 3.23", "Cl5–Cl(l) 3.26", "Cl4–Cl(l) 3.33"], "structure_Å": "Ti1 0.00 0.00 1.58; Cl2 1.42 0.50 3.22; Cl3 -1.20 2.31 2.17; Cl4 1.00 -2.04 1.10; Cl5 -2.14 -1.00 2.00; Si(s) -0.92 0.10 -1.03; Si(s) 1.09 1.36 -0.18; Si(s) -1.13 2.37 -0.03; Ti(s) 0.26 -2.19 -1.28; Si(s) -3.46 -0.93 0.10; Cl(l) -4.23 1.07 0.67; Cl(l) -5.11 -1.97 1.08; Cl(l) -1.25 -4.36 1.90"}, "doubts": ["Some of these results are doubtful; see the notes after them."], "notes_on_the_results": {"doubts": ["TiCl4*, with the layer, moves an atom of the slab by about 1.66 Å, so it doesn't simply lie on the face as that was cut."]}, "run_times": ["a search for a fragment's layers with the learned potential PET-MAD (96 atoms): 2,036 s on 16 vCPUs (AMD EPYC).", "anneals by molecular dynamics, and relaxations with a learned potential, and not DFT (80 atoms): 91 s on one shared H100.", "relaxations with a learned potential, and not DFT, 2 runs (80 to 85 atoms): 1 s each on one shared H100.", "rev-vdW-DF2 relaxation of a slab in our DFT code, 11 runs (80 to 85 atoms): 46 to 568 s each on 16 vCPUs (AMD EPYC, Intel Xeon).", "rev-vdW-DF2 single point on a slab in our DFT code, with a search for lower electronic states, 5 runs (80 to 85 atoms): 64 to 473 s each on 16 vCPUs (AMD EPYC, Intel Xeon).", "a search for a fragment's poses with the learned potential PET-MAD (77 atoms): 620 s on 16 vCPUs (AMD EPYC).", "a search for a fragment's poses among spectators with the learned potential PET-MAD (85 atoms): 718 s on 16 vCPUs (Intel Xeon).", "r²SCAN+rVV10 single point on a slab in our DFT code, with a search for lower electronic states, 3 runs (80 to 85 atoms): 101 to 378 s each on 16 vCPUs (AMD EPYC, Intel Xeon).", "optB88-vdW single point on a slab in our DFT code, with a search for lower electronic states, 3 runs (80 to 85 atoms): 44 to 78 s each on 16 vCPUs (AMD EPYC, Intel Xeon).", "RPBE single point on a slab in our DFT code, with a search for lower electronic states, 3 runs (80 to 85 atoms): 32 to 95 s each on 16 vCPUs (AMD EPYC, Intel Xeon).", "rev-vdW-DF2 force constants of an adsorbate by finite differences in our DFT code (85 atoms): 396 s on 16 vCPUs (AMD EPYC).", "rev-vdW-DF2 relaxation with a molecule's height held in our DFT code, with the learned potential PET-MAD choosing the steps, 2 runs (85 atoms): 139 to 162 s each on 16 vCPUs (AMD EPYC)."]}